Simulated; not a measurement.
{"formula": "Ba4SnF10", "space_group": "I4/m", "property": "Seebeck coefficient against doping and temperature", "of": {"carriers": "holes"}, "method": {"name": "Boltzmann equation at a constant relaxation time, on r²SCAN's bands with spin–orbit coupling", "program": "The DFT code and BoltzTraP2 26.3.1", "known_error": "In our only tests with gaps over 1 eV in r²SCAN, on three oxides and TiCoSb, whose gaps reach 2.2 eV, it fell short of all 14 measured coefficients, typically by a third."}, "notes": ["BoltzTraP2 interpolated the bands from 81 k-points that symmetry leaves distinct, and misses further points near the edges by about 1 meV.", "Each mass is that of one parabolic band with as many holes and the same conductivity or Seebeck coefficient.", "While one sign of carrier conducts, the coefficient depends on how the relaxation time changes with energy, and not on its length. The second set of values has scattering in proportion to the density of states, which in doped crystals missed measurements by more, nearly always falling short, and sometimes had the wrong sign.", "The highest power factor is sought among the dopings of 10¹⁷ to 10²¹ per cm³ that give the coefficient the carriers' own sign, and leave the Fermi level within 0.5 eV of the gap.", "Doping only moves the Fermi level in the static crystal's bands, which is crude at 10²¹ per cm³. Phonon drag and polarons are left out, and whether the crystal can be so doped or so heated isn't calculated.", "The remaining notes are on the crystal's structure and ground state.", "The gap of a halide in r²SCAN is typically 25 to 35% too narrow, by our tests."], "caution": "Some of these results are doubtful; see the notes after them.", "values": {"net_doping_per_cm3": [1e+18, 1e+19, 1e+20, 1e+21], "seebeck_coefficient_microvolt_per_K": {"300 K": [749, 551, 351, 143], "600 K": [767, 568, 369, 161], "900 K": [771, 572, 373, 164]}, "seebeck_coefficient_with_scattering_by_density_of_states_microvolt_per_K": {"300 K": [773, 575, 375, 165], "600 K": [784, 586, 386, 178], "900 K": [788, 589, 390, 182]}, "seebeck_coefficient_by_axis_microvolt_per_K": {"a": {"300 K": [765, 567, 368, 173], "600 K": [814, 616, 417, 215], "900 K": [816, 618, 419, 212]}, "c": {"300 K": [748, 550, 350, 141], "600 K": [763, 564, 365, 156], "900 K": [766, 567, 368, 158]}}, "conductivity_over_relaxation_time_1e18_per_ohm_m_s": {"300 K": [0.004, 0.04, 0.39, 3.8], "600 K": [0.0032, 0.032, 0.32, 3.0], "900 K": [0.0026, 0.026, 0.26, 2.4]}, "conductivity_over_relaxation_time_by_axis_1e18_per_ohm_m_s": {"a": {"300 K": [0.00036, 0.0036, 0.036, 0.35], "600 K": [0.00039, 0.0039, 0.039, 0.4], "900 K": [0.0004, 0.004, 0.04, 0.4]}, "c": {"300 K": [0.011, 0.11, 1.1, 11], "600 K": [0.009, 0.09, 0.89, 8.2], "900 K": [0.0071, 0.071, 0.71, 6.4]}}, "fermi_level_below_the_valence_band_top_eV": {"300 K": [-0.18, -0.12, -0.06, 0.01], "600 K": [-0.39, -0.27, -0.15, -0.02], "900 K": [-0.61, -0.43, -0.25, -0.06]}, "conductivity_mass_in_electron_masses": {"300 K": [7.1, 7.1, 7.2, 7.5], "600 K": [8.7, 8.7, 8.7, 9.4], "900 K": [11, 11, 11, 12]}, "seebeck_mass_in_electron_masses": {"300 K": [7.3, 7.2, 7.1, 5.7], "600 K": [4.2, 4.2, 4.1, 3.4], "900 K": [2.9, 2.9, 2.8, 2.3]}, "highest_power_factor_over_relaxation_time_1e10_W_per_m_K2_s": {"300 K": 8.5, "600 K": 8.2, "900 K": 6.8}, "doping_at_that_power_factor_per_cm3": {"300 K": 6e+20, "600 K": 7e+20, "900 K": 7e+20}, "seebeck_coefficient_at_that_power_factor_microvolt_per_K": {"300 K": 194, "600 K": 198, "900 K": 201}, "gap_of_these_bands_eV": 5.03}, "structure": {"cell": {"a": 9.671, "c": 6.123}, "sites": [["Ba", "8h", 0.2023, 0.3993, 0], ["Sn", "2a", 0, 0, 0], ["F", "4d", 0, 0.5, 0.25], ["F", "16i", 0.097, 0.1936, 0.2411]], "relaxed_in": "r²SCAN", "starting_structure": "a calculated one from the Alexandria database"}, "ground_state": {"method": "r²SCAN", "program": "dft", "energy_above_hull_meV_per_atom": 53, "magnetic_order": "none"}, "notes_on_the_results": {"notes": ["The holes are so heavy that they may hop rather than move in bands, which the calculation assumes.", "The bands have a gap of 5.03 eV, against a gap of 5.09 eV without spin–orbit coupling.", "Within 0.3 eV of their top, the valence bands have maxima at the zone-boundary point k = (0.5, 0.5, 0.5) (one valley). Here k is in the reciprocal axes of the conventional cell. Valleys with a barrier of under 15 meV between them count as one.", "The values without an axis are for grains of all orientations side by side. It can conduct under 5% as well in the plane of a and b as it does at best, so the coefficient there is of little use."]}, "run_times": {"this_property": ["r²SCAN+SOC single point with band energies, 2 runs (15 atoms, 32 k-points): 10 s (bands at 28 k-points) and 58 s (bands at 93 k-points) on 16 vCPUs (Intel Xeon).", "BoltzTraP2, band interpolation and Boltzmann transport (15 atoms, 6 bands, 81 irreducible k-points): 4 s on 4 vCPUs (Intel Xeon).", "BoltzTraP2, band interpolation and search for valleys (15 atoms, 6 bands, 81 irreducible k-points): 2 s on 4 vCPUs (Intel Xeon).", "Together these used 19 vCPU-minutes."]}}